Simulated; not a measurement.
{"formula": "Na2Ag2NpTe4", "space_group": "C2/m", "property": "electric field gradients and quadrupole couplings", "method": {"name": "r²SCAN+rVV10", "program": "dft", "known_error": "In our tests on 74 crystals, none a known magnet or with a U, 83 quadrupole couplings lay typically 10% from the measured ones, but small ones can be far off, and in four salts with nearly degenerate d orbitals Fe's Mössbauer splittings were mostly 1.6 to 3 times too large."}, "notes": ["The gradients are for atoms at rest. Vzz is the tensor's principal value of largest size. A coupling is the size of eQVzz/h, for the isotope's tabulated quadrupole moment Q (Stone, IAEA, INDC(NDS)-0833, 2021). A site's number counts its element's sites in the structure's order.", "Spin–orbit coupling is left out, which can move the gradients at and beside Np and Te. In our tests it moved some heavy elements' by next to nothing, and Bi's in Bi₂Se₃ by over half.", "The gradients are those of the magnetic state, whose order, uneven filling of the orbitals or slight distortion can give a site a gradient or an asymmetry that the structure's symmetry forbids. Where it makes a site's atoms differ, the largest is given. An NQR line leaves out the hyperfine field of that order, which would split it.", "The remaining notes are on the crystal's structure and ground state.", "A partly filled 5f shell has several states in r²SCAN, and a calculation can end in one that is up to 0.1 eV per atom above the lowest, with another gap and another ranking of the magnetic orders.", "The ground state's moments on neptunium are the spins alone, without the orbital moments that spin–orbit coupling brings. The real moments on neptunium, and their order, may be quite different, or they may vanish.", "r²SCAN+rVV10 can choose the wrong magnetic order, or give one to a crystal that really has none."], "caution": "Some of these results are doubtful; see the notes after them.", "values": {"sites": {"Na": {"Vzz_1e21_V_per_m2": 0.46, "asymmetry": 0.22, "Vzz_axis": "towards a neighbouring Te", "isotope": "23Na", "quadrupole_coupling_size_MHz": 1.16, "highest_NQR_line_MHz": 0.587}, "Ag": {"Vzz_1e21_V_per_m2": 1.27, "asymmetry": 0.8}, "Np": {"Vzz_1e21_V_per_m2": null}, "Te1": {"Vzz_1e21_V_per_m2": 14.6, "asymmetry": 0.95}, "Te2": {"Vzz_1e21_V_per_m2": 11.2, "asymmetry": 0.48}}}, "structure": {"cell": {"a": 15.858, "b": 4.386, "c": 8.135, "beta": 115.06}, "sites": [["Na", "4i", 0.1317, 0, 0.5752], ["Ag", "4i", 0.3131, 0, 0.0063], ["Np", "2a", 0, 0, 0], ["Te", "4i", 0.2107, 0, 0.2311], ["Te", "4i", 0.5023, 0, 0.7367]], "relaxed_in": "r²SCAN+rVV10", "starting_structure": "a calculated one from the Alexandria database"}, "ground_state": {"method": "r²SCAN+rVV10", "program": "dft", "energy_above_hull_meV_per_atom": 20, "magnetic_order": "antiferromagnetic"}, "notes_on_the_results": {"notes": ["In 10²¹ V/m², Vzz comes out as +11.4 (asymmetry 0.62) at Np. That isn't given as a value, since the f shell may be partly filled, and this calculation can't be relied on for which of its orbitals are filled.", "Where the asymmetry is near 1, Vzz's sign and axis say little.", "The remaining notes are on the crystal's structure and ground state.", "Against the structure on which the magnetic orders were first compared, the lowest one's relaxation strains the crystal by up to 1.1% and shifts atoms by up to 0.05 Å.", "The ground state's band edges weren't searched for again with spin–orbit coupling, so its gap with that may be too wide.", "In r²SCAN+rVV10, a gap as narrow as this crystal's is often half the real one, or less."]}, "run_times": {"this_property": ["r²SCAN+rVV10 single point with electric field gradients (18 atoms, 96 k-points, spin-polarised): 9.6 min on 32 vCPUs (Intel Xeon)."]}}